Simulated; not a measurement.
{"formula": "Sc2AuS", "space_group": "Cmcm", "property": "electric field gradients and quadrupole couplings", "method": {"name": "r²SCAN", "program": "dft", "known_error": "These runs use's own PAW data, which differ from the ground state's."}, "notes": ["The gradients are for atoms at rest. Vzz is the tensor's principal value of largest size. A coupling is the size of eQVzz/h, for the isotope's tabulated quadrupole moment Q (Stone, IAEA, INDC(NDS)-0833, 2021). A site's number counts its element's sites in the structure's order.", "Spin–orbit coupling is left out, which can move the gradients at and beside Au. In our tests it moved some heavy elements' by next to nothing, and Bi's in Bi₂Se₃ by over half."], "caution": "Some of these results are doubtful; see the notes after them.", "structure": {"cell": {"a": 3.681, "b": 21.236, "c": 3.926}, "sites": [["Sc", "4c", 0, 0.072, 0.25], ["Sc", "4c", 0, 0.3143, 0.25], ["Au", "4c", 0, 0.4518, 0.25], ["S", "4c", 0, 0.1928, 0.25]], "relaxed_in": "r²SCAN", "starting_structure": "a calculated one from the Alexandria database"}, "values": {"sites": {"Sc1": {"Vzz_1e21_V_per_m2": 1.32, "asymmetry": 0.3, "isotope": "45Sc", "quadrupole_coupling_size_MHz": 7.02, "highest_NQR_line_MHz": 1.49}, "Sc2": {"Vzz_1e21_V_per_m2": -3.37, "asymmetry": 0.04, "isotope": "45Sc", "quadrupole_coupling_size_MHz": 17.9, "highest_NQR_line_MHz": 3.84}, "Au": {"Vzz_1e21_V_per_m2": -30.7, "asymmetry": 0.42, "Vzz_axis": "along b (towards a neighbouring Sc)", "isotope": "197Au", "quadrupole_coupling_size_MHz": 406, "highest_NQR_line_MHz": 209}, "S": {"Vzz_1e21_V_per_m2": -2.08, "asymmetry": 0.85, "isotope": "33S", "quadrupole_coupling_size_MHz": 3.49, "highest_NQR_line_MHz": 1.95}}}, "ground_state": {"method": "r²SCAN", "program": "dft", "energy_above_hull_meV_per_atom": 24, "magnetic_order": "none"}, "notes_on_the_results": {"notes": ["By Löwdin's projections in the DFT code, Au's d orbitals hold 9.56 electrons, and dxy + dx²−y² − (dxz + dyz)/2 − dz² is 0.00, with z along the axis of Vzz. These counts move charge from anions to cations, so they compare only between sites with like neighbours, and to about 0.03 electron. A positive imbalance makes Vzz more positive, but uneven p orbitals, which aren't counted, often outweigh it.", "The gradient at Au is less sure than the known error says. Those of linear gold(I) were 11 to 38% too small, and those of square-planar gold(III) up to 1.9 mm/s off, most of all where the measured one is near zero.", "At Sc1, Sc2 and S, a coarser mesh of k-points may change the gradient by up to a quarter, or by 0.04 × 10²¹ V/m² where it is small.", "Where the asymmetry is near 1, Vzz's sign and axis say little."]}, "run_times": {"this_property": ["r²SCAN single point with electric field gradients (8 atoms, 2,700 k-points): 2.4 min on 4 vCPUs (Intel Xeon).", "r²SCAN single point with electric field gradients on a coarser k-mesh as a check (8 atoms, 1,280 k-points): 1.7 min on 4 vCPUs (Intel Xeon).", "r²SCAN single point (8 atoms, 640 k-points): 25 s on 4 vCPUs (AMD EPYC).", "Together these used 18 vCPU-minutes."]}}